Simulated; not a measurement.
{"formula": "Ta3Rh2Ir", "space_group": "P4/mmm", "property": "electric field gradients and quadrupole couplings", "method": {"name": "r²SCAN", "program": "our DFT code", "known_error": "In our tests on 74 crystals, 83 quadrupole couplings of various elements lay typically 10% from the measured ones, and within 25% four times in five, though small ones can be far off."}, "notes": ["The gradients are for atoms at rest. Vzz is the tensor's principal value of largest size. A coupling is the size of eQVzz/h, for the isotope's tabulated quadrupole moment Q (Stone, IAEA, INDC(NDS)-0833, 2021). A site's number counts its element's sites in the structure's order. The gradients are calculated with harder PAW data than usual, which can change the gradients at elements other than Ir by about a tenth.", "Spin–orbit coupling is left out, which can move the gradients at and beside Ta and Ir. In our tests it moved some heavy elements' by next to nothing, and Bi's in Bi₂Se₃ by over half.", "The gradient at Ir is less sure than the known error says. In our repeats of gradients over 0.3 × 10²¹ V/m² that passed our other checks, our DFT code's and VASP's sizes differed by over a quarter at 17 of 48 sites of Ni and 12 of 44 of Ir, against 4% of all others."], "caution": "Some of these results are doubtful; see the notes after them.", "values": {"sites": {"Ta1": {"Vzz_1e21_V_per_m2": null}, "Ta2": {"Vzz_1e21_V_per_m2": 1.83, "asymmetry": 0.0, "isotope": "181Ta", "quadrupole_coupling_size_MHz": 140, "highest_NQR_line_MHz": 30.0}, "Rh": {"Vzz_1e21_V_per_m2": 2.14, "asymmetry": 0.0}}}, "structure": {"cell": {"a": 2.861, "c": 11.492}, "sites": [["Ta", "1a", 0, 0, 0], ["Ta", "2g", 0, 0, 0.3328], ["Rh", "2h", 0.5, 0.5, 0.1654], ["Ir", "1d", 0.5, 0.5, 0.5]], "relaxed_in": "r²SCAN", "starting_structure": "a calculated one from the Alexandria database"}, "ground_state": {"method": "r²SCAN", "program": "our DFT code", "energy_above_hull_meV_per_atom": 53, "magnetic_order": "none"}, "notes_on_the_results": {"notes": ["In 10²¹ V/m², Vzz comes out as +0.6 (asymmetry 0.00) at Ta1. That isn't given as a value, since it changes much with the k-points.", "At Ir, a coarser mesh of k-points changes the gradient by 13%.", "By Löwdin's projections, Ir's d orbitals hold 7.90 electrons, and dxy + dx²−y² − (dxz + dyz)/2 − dz² is +0.02, with z along the axis of Vzz. These counts move charge from anions to cations, so they compare only between sites with like neighbours, and to about 0.03 electron. A positive imbalance makes Vzz more positive, but uneven p orbitals, which aren't counted, often outweigh it.", "At Ta2 and Rh, a coarser mesh of k-points may change the gradient by up to a quarter, or by 0.04 × 10²¹ V/m² where it is small."]}, "run_times": {"this_property": ["Our DFT code, r²SCAN single point with electric field gradients (6 atoms, 3,920 k-points, 800 eV cutoff): 34 s on 16 vCPUs (AMD EPYC).", "Our DFT code, r²SCAN single point with electric field gradients (6 atoms, 1,936 k-points, 800 eV cutoff): 69 s on 4 vCPUs (AMD EPYC).", "Our DFT code, r²SCAN single point (6 atoms, 864 k-points): 12 s on 4 vCPUs (AMD EPYC).", "Together these used 14 vCPU-minutes."]}}